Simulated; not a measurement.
{"formula": "Ca2Pt3O8", "space_group": "R-3m", "property": "band gap", "method": {"name": "HSE06, without phonons or spin–orbit coupling, but for the values that name the coupling", "program": "dft", "known_error": "We have no test on such crystals, and in our tests on nine compounds of Pd, Pt or Ir without moments, none an oxide, fluoride or chloride, HSE06 missed the measured gap by 0.3 eV on average, either way."}, "notes": ["If this gap lies between the filled and the empty d levels of Pt, excitations within that shell can absorb light far below it.", "HSE06's band edges were sought on its k-mesh, at points where the ground state's bands lie at or near their edges, and where its own levels pointed to a narrower gap. So a place that symmetry doesn't fix is usually taken from those bands, and is only rough.", "The change that spin–orbit coupling makes to the gap is from HSE06 made self-consistent with it.", "Coordinates of k are in the reciprocal axes of the conventional cell."], "caution": "The crystal's structure or ground state is in some doubt; see the notes after the results.", "values": {"band_gap_eV": 2.91, "gap_type": "indirect", "valence_top_at": "Γ", "conduction_bottom_at": "near k = (0, 0.38, 0.11)", "least_direct_gap_eV": 3.08, "least_direct_gap_at": "near k = (0, 0.33, 0.1)", "band_gap_with_spin_orbit_eV": 2.98, "least_direct_gap_with_spin_orbit_eV": 3.14}, "structure": {"cell": {"a": 6.223, "c": 15.366}, "sites": [["Ca", "6c", 0, 0, 0.3548], ["Pt", "9d", 0.5, 0, 0.5], ["O", "6c", 0, 0, 0.1045], ["O", "18h", 0.149, 0.851, 0.2377]], "relaxed_in": "r²SCAN", "starting_structure": "a measured one from the Crystallography Open Database"}, "ground_state": {"method": "r²SCAN", "program": "dft", "energy_above_hull_meV_per_atom": 0, "band_gap_eV": 1.44, "band_gap_with_spin_orbit_eV": 1.5, "magnetic_order": "none"}, "notes_on_the_results": {"notes": ["The remaining notes are on the crystal's structure and ground state.", "Learned potentials relaxed some other structures of this formula and put them higher, and DFT didn't calculate them, so one may still be lower."]}, "run_times": {"this_property": ["HSE06 single point with band energies, 2 runs (13 atoms, bands at 2 k-points): 25 s (3×3×3 k-mesh) and 37 s (108 k-points) on 16 vCPUs (AMD EPYC).", "HSE06+SOC single point with band energies (13 atoms, 3×3×3 k-mesh, bands at 2 k-points): 1.9 min on 16 vCPUs (AMD EPYC).", "Together these used 47 vCPU-minutes."]}}